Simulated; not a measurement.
{"formula": "Bi2Mo3O12", "space_group": "P2_1/c", "property": "large polarons", "method": {"name": "r²SCAN, by Fröhlich's model and Feynman's solution of it, from the band masses, the Born charges and the vibrations at Γ", "program": "dft", "known_error": "In our tests on six simple semiconductors and halides, the electrons' coupling lay within 20% of the value that follows from measurements in five (listed by Devreese, arXiv:cond-mat/0004497) and was half of it in CuCl (whose measured phonon we took from memory), and holes, edges of d or f bands and compounds of Pb, Bi or Po weren't tested."}, "notes": ["Spin–orbit coupling is left out. Where an edge is made of the levels of Bi, other than s levels, it can change that carrier's mass severalfold, and the other values change with the mass.", "Masses are in electron masses, at the polar phonons' energy from each band edge, and α is the Fröhlich coupling. The model leaves out short-range forces, which can trap a carrier whatever its α.", "Here k is in the reciprocal vectors of the cell that is given.", "The remaining notes are on the crystal's structure and ground state.", "With spin–orbit coupling a gap in r²SCAN is usually too narrow, so it needn't be nearer the real one than the gap without."], "caution": "The crystal's structure or ground state is in some doubt; see the notes after the results.", "values": {"electron_frohlich_coupling": 5.09, "electron_polaron_binding_meV": 269, "electron_polaron_mass_m_e": null, "hole_frohlich_coupling": 3.75, "hole_polaron_binding_meV": 193, "hole_polaron_mass_m_e": 4.9, "mean_longitudinal_polar_phonon_meV": 49}, "structure": {"cell": {"a": 7.709, "b": 11.463, "c": 11.951, "beta": 114.61}, "sites": [["Bi", "4e", 0.09, 0.1294, 0.4181], ["Bi", "4e", 0.2634, 0.6329, 0.7562], ["Mo", "4e", 0.0435, 0.6139, 0.4191], ["Mo", "4e", 0.2601, 0.1321, 0.8006], ["Mo", "4e", 0.4241, 0.6501, 0.1073], ["O", "4e", 0.0444, 0.2087, 0.8007], ["O", "4e", 0.0606, 0.0542, 0.2394], ["O", "4e", 0.1276, 0.2108, 0.0783], ["O", "4e", 0.1345, 0.5493, 0.5777], ["O", "4e", 0.1564, 0.0584, 0.6603], ["O", "4e", 0.2219, 0.6962, 0.1489], ["O", "4e", 0.2319, 0.7043, 0.4328], ["O", "4e", 0.2962, 0.5606, 0.9791], ["O", "4e", 0.3035, 0.0289, 0.9111], ["O", "4e", 0.3754, 0.2069, 0.4284], ["O", "4e", 0.4568, 0.0503, 0.2799], ["O", "4e", 0.4881, 0.185, 0.7973]], "relaxed_in": "r²SCAN", "starting_structure": "a calculated one from the Materials Project"}, "ground_state": {"method": "r²SCAN", "program": "dft", "energy_above_hull_meV_per_atom": 0, "magnetic_order": "none"}, "notes_on_the_results": {"notes": ["ε∞ is 5.06 and ε₀ is 25.3, and 1/ε∞ − 1/ε₀, as a mean over directions, is 0.157. The longitudinal polar modes that screen most lie between 17 and 114 meV. One mean stands for them only roughly.", "Electrons, at a point near k = (0.03, 0, 0.11): the conductivity mass is 2.6, and α uses ⟨√m⟩² = 3.3. Summed over the polar modes, α is 5.09, and with a mean phonon of 49 meV the length √(ħ/2mω) is 4.8 Å. The polaron is bound by 269 meV, and its mass is 14. With the band's anisotropy, the coupling adds to the polaron's mass, to first order, as α = 6.23 would in a round band. By direction and band, the masses run from about 1.7 to 22 or more, so one mass stands for them only roughly. The polaron's mass counts as no value, since at so strong a coupling it rises steeply with any error in α, and the carrier may trap itself.", "Holes, at a point near k = (0.17, 0, 0.33): the conductivity mass is 1.9, and α uses ⟨√m⟩² = 1.8. Summed over the polar modes, α is 3.75, and with a mean phonon of 49 meV the length √(ħ/2mω) is 6.7 Å. The polaron is bound by 193 meV, and its mass is 4.9. By direction and band, the masses run from about 1.1 to 3.5 or more, so one mass stands for them only roughly.", "Each band within 0.12 eV of an edge is calculated out to 0.4 Å⁻¹ from it, and interpolated smoothly between the calculated directions. The conductivity mass is from the carriers' mean squared speed in those bands, by Boltzmann's weights. Their kT is set to two fifths of the phonons' energy, so that a parabolic band's current would be carried at that energy.", "For the coupling and the range of masses, a band is taken as a parabola in each direction, which understates α and the polaron's mass where it flattens further out. Where it doesn't reach the phonons' energy, the parabola is fitted where it comes nearest to that, and is rough. In the coupling, a split-off band counts by its Boltzmann factor at 300 K, or is left out if it's over 0.04 eV away and flat in some direction. A polaron's mass is the conductivity mass times the factor that Feynman's whole solution gives for the ellipsoid that best fits its band.", "The remaining notes are on the crystal's structure and ground state.", "The ground state's band edges weren't searched for again with spin–orbit coupling, so its gap with that may be too wide.", "Without spin–orbit coupling, a wide gap in r²SCAN of an oxide of Bi is typically within about 10% of the measured edge of absorption."]}, "run_times": {"this_property": ["r²SCAN DFPT Γ-point phonons, permittivity and Born charges with their ground state (68 atoms, 20 k-points, further k-points of its own for the field's response): 13 min on 16 vCPUs (AMD EPYC).", "r²SCAN single point with band energies, 4 runs (68 atoms, 12 k-points): from 15 s (bands at 1 k-point) to 4.2 min (bands at 197 k-points) on 16 vCPUs (AMD EPYC), summing to 8.0 min.", "Together these used 5.5 vCPU-hours."]}}